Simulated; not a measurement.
{"formula": "RbLaW2O8", "space_group": "C2/m", "property": "electronic permittivity and Born charges", "method": {"name": "HSE06 perturbation theory, with the ions held, on the structure from r²SCAN", "program": "dft", "known_error": "In our tests of HSE06 on 19 crystals without moments, the electronic permittivity was typically 2% from the measured one, and at worst 35% too low."}, "notes": ["The indices and the reflectance, at normal incidence, hold well below the gap and above the vibrations, and the polarisability is by Clausius and Mossotti's relation. A single permittivity is a mean over directions, and the single index and the reflectance follow from the mean electronic permittivity. The principal indices are listed lowest first, and the birefringence is their spread.", "Tensors have x along a and y in the plane of a and b, and a Born tensor is that of the atom at its site's listed position, with a row for each direction of the field. An element's sites are numbered in the structure's order.", "The structure's stability wasn't tested in HSE06.", "The values leave out spin–orbit coupling.", "The remaining notes are on the crystal's structure and ground state.", "In a wide-gap oxide of Ti, V, Nb, Ta, Mo or W, the gap in r²SCAN is typically 0 to 15% below the measured edge of absorption, by our tests."], "values": {"electronic_permittivity": 3.67, "refractive_index": 1.92, "principal_refractive_indices": [1.89, 1.907, 1.947], "birefringence": 0.057, "reflectance_below_the_gap": 0.099, "electronic_polarisability_Å3_per_formula_unit": 19.8, "electronic_permittivity_tensor": [[3.58, 0, 0.03], [0, 3.64, 0], [0.03, 0, 3.79]], "born_charges_e": [{"site": "Rb", "mean": 1.34, "tensor": [[1.41, 0, 0.07], [0, 1.23, 0], [0.03, 0, 1.38]]}, {"site": "La", "mean": 4.99, "tensor": [[5.44, 0, -0.14], [0, 5.17, 0], [0.16, 0, 4.34]]}, {"site": "W1", "mean": 5.39, "tensor": [[4.61, 0, 0.29], [0, 4.86, 0], [0.11, 0, 6.7]]}, {"site": "W2", "mean": 5.46, "tensor": [[4.86, 0, 0.14], [0, 5.72, 0], [-0.04, 0, 5.81]]}, {"site": "O1", "mean": -2.34, "tensor": [[-3.25, 0, -0.93], [0, -1.98, 0], [-1.31, 0, -1.79]]}, {"site": "O2", "mean": -2.17, "tensor": [[-1.38, 0, -0.36], [0, -2.12, 0], [-0.3, 0, -3.01]]}, {"site": "O3", "mean": -1.96, "tensor": [[-1.89, 0.99, 1.04], [1.1, -1.79, -0.85], [1.14, -0.91, -2.21]]}, {"site": "O4", "mean": -2.02, "tensor": [[-1.75, -1.34, 0.41], [-1.25, -2.89, 0.61], [0.67, 0.91, -1.43]]}, {"site": "O5", "mean": -2.35, "tensor": [[-2.21, 0.22, -0.98], [0.45, -1.77, -0.59], [-1.14, -0.59, -3.07]]}]}, "structure": {"cell": {"a": 10.39, "b": 10.941, "c": 7.682, "beta": 126.03}, "sites": [["Rb", "4i", 0.1853, 0, 0.5322], ["La", "4g", 0, 0.1973, 0], ["W", "4h", 0, 0.3369, 0.5], ["W", "4i", 0.3024, 0, 0.0672], ["O", "4i", 0.0836, 0, 0.9084], ["O", "4i", 0.4859, 0, 0.6547], ["O", "8j", 0.0438, 0.2389, 0.3571], ["O", "8j", 0.1667, 0.3745, 0.0519], ["O", "8j", 0.2154, 0.3743, 0.7307]], "relaxed_in": "r²SCAN", "starting_structure": "a measured one from the Crystallography Open Database"}, "ground_state": {"method": "r²SCAN", "program": "dft", "energy_above_hull_meV_per_atom": 0, "magnetic_order": "none"}, "run_times": {"this_property": ["HSE06 single point (24 atoms, 2×2×2 k-mesh): 14 s on 16 vCPUs (AMD EPYC).", "HSE06 DFPT permittivity and Born charges with their ground state (24 atoms, 2×2×2 k-mesh, further k-points of its own for the field's response): 71 s on 16 vCPUs (AMD EPYC).", "Together these used 23 vCPU-minutes."]}}